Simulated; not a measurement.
{"formula": "Ca3Au8Bi", "space_group": "R3m", "property": "relaxed structure and formation energy", "method": {"name": "r²SCAN", "program": "dft", "known_error": "On alloys and other crystals with few anions or none in our tests, it missed measured formation enthalpies by 0.05 eV per atom and volumes by 1.5% on average. Its competing phases and elements may have used any of our builds. Put on one zero, their energies agreed within 0.13 meV per atom in nine of ten, but about one magnetic run in fifty ended in another state."}, "notes": ["A learned potential took the relaxation's first steps, and DFT finished it. No distortion of lower symmetry was looked for, except any that an order of spins or orbitals brings, so the crystal may be unstable against one.", "The values with spin–orbit coupling rest on a further run, with no atom moved. All the others leave it out.", "The hull is built from a list of measured and predicted phases of these elements, in the same method. Most of those were relaxed by a learned potential and then loosely by DFT, which in a few left the potential's cell as it was.", "In our tests the cohesive energies of 22 transition metals missed by 0.4 eV per atom on average, and a compound carries its elements' errors in proportion.", "Without spin–orbit coupling, which lowers free atoms of Tl, Pb, Bi and Po, the cohesive energy is too high.", "The states at the Fermi level are averaged over about 0.1 eV.", "A label such as Ca1 counts that element's sites, in the structure's order.", "The formation energy is relative to fcc Ca, fcc Au and rhombohedral Bi.", "Our list of phases has no other structure of this formula, so none was compared."], "values": {"formation_energy_eV_per_atom": -0.561, "energy_above_hull_meV_per_atom": 70, "cohesive_energy_eV_per_atom": 3.55, "band_gap_eV": 0.0, "states_at_fermi_level_per_eV_per_atom": 0.34, "unenhanced_sommerfeld_coefficient_mJ_per_K2_per_mol_of_atoms": 0.81, "density_g_per_cm3": 12.37, "volume_Å3_per_atom": 21.32, "magnetic_order": "none", "formation_energy_with_spin_orbit_eV_per_atom": -0.57, "band_gap_with_spin_orbit_eV": 0.0, "states_at_fermi_level_with_spin_orbit_per_eV_per_atom": 0.38, "dimensions_of_bonding": 3, "is_polar": true, "nearest_neighbours_Å": {"Au–Au": 2.77, "Ca–Au": 3.16, "Au–Bi": 3.28}, "neighbours": {"Ca1": "12 Au (3 at 3.26, 3 at 3.29 and 6 at 3.46 Å), 3 Bi at 3.37 Å and 1 Ca at 3.64 Å", "Ca2": "12 Au (6 at 3.24, 3 at 3.30 and 3 at 3.32 Å) and 4 Ca (3 at 3.54 and 1 at 3.64 Å)", "Ca3": "12 Au (6 at 3.16, 3 at 3.34 and 3 at 3.45 Å), 1 Bi at 3.40 Å and 3 Ca at 3.54 Å", "Au1": "6 Au (3 at 2.90 and 3 at 2.93 Å), 3 Ca at 3.26 Å and 3 Bi at 3.28 Å [icosahedron]", "Au2": "6 Au (3 at 2.78 and 3 at 2.80 Å) and 6 Ca (3 at 3.30 and 3 at 3.34 Å) [icosahedron]", "Au3": "6 Au at 2.77 to 2.90 Å, 5 Ca (2 at 3.24, 1 at 3.45 and 2 at 3.46 Å) and 1 Bi at 3.36 Å [icosahedron]", "Au4": "6 Au at 2.77 to 2.93 Å, 4 Ca (2 at 3.16, 1 at 3.29 and 1 at 3.32 Å) and 2 Bi at 3.40 Å [icosahedron]", "Bi": "12 Au (3 at 3.28, 3 at 3.36 and 6 at 3.40 Å) and 4 Ca (3 at 3.37 and 1 at 3.40 Å)"}, "lowest_mixture_of_other_formulas": [{"formula": "Ca2Au7", "space_group": "Cmcm", "share_of_atoms": 0.75, "formation_energy_eV_per_atom": -0.571, "structure_is_by_analogy": true}, {"formula": "CaAuBi", "space_group": "F-43m", "share_of_atoms": 0.25, "formation_energy_eV_per_atom": -0.813, "structure_is_from": "the Materials Project"}], "energy_above_that_mixture_meV_per_atom": 70}, "structure": {"cell": {"a": 5.609, "c": 28.168}, "sites": [["Ca", "3a", 0, 0, 0], ["Ca", "3a", 0, 0, 0.1291], ["Ca", "3a", 0, 0, 0.5135], ["Au", "3a", 0, 0, 0.3194], ["Au", "3a", 0, 0, 0.8184], ["Au", "9b", 0.1648, 0.8352, 0.4051], ["Au", "9b", 0.1687, 0.8313, 0.8989], ["Bi", "3a", 0, 0, 0.6341]], "relaxed_in": "r²SCAN", "before_relaxation": {"source": "a calculated one from the Alexandria database", "space_group": "R3m", "cell": {"a": 5.644, "c": 28.65}, "sites": [["Ca", "3a", 0, 0, 0], ["Ca", "3a", 0, 0, 0.1293], ["Ca", "3a", 0, 0, 0.5151], ["Au", "3a", 0, 0, 0.3197], ["Au", "3a", 0, 0, 0.8189], ["Au", "9b", 0.1651, 0.8349, 0.405], ["Au", "9b", 0.1684, 0.8316, 0.8997], ["Bi", "3a", 0, 0, 0.6345]]}}, "notes_on_the_results": {"notes": ["No lower state came from starting with parallel spins."]}, "run_times": {"relaxation_and_ground_state": ["The learned potential PET-MAD, first guess at the structure, which DFT may not use (12 atoms): 15 s on 4 vCPUs (AMD EPYC).", "r²SCAN single point, 5 runs (12 atoms): from 21 s (32 k-points, spin-polarised) to 34 s (392 k-points) on 4 vCPUs (Intel Xeon), summing to 2.5 min.", "r²SCAN relaxation, 2 runs (12 atoms): 20 s (392 k-points, 4 steps) and 28 s (196 k-points, 6 steps) on 16 vCPUs (Intel Xeon).", "r²SCAN single point with band energies (12 atoms, 196 k-points, bands at 98 k-points): 30 s on 16 vCPUs (Intel Xeon).", "r²SCAN single point with density of states (12 atoms, 75 k-points, 600-point k-mesh for the density of states): 11 s on 16 vCPUs (Intel Xeon).", "r²SCAN+SOC single point with density of states (12 atoms, 75 k-points, 600-point k-mesh for the density of states): 45 s on 16 vCPUs (Intel Xeon).", "Together these used 47 vCPU-minutes."]}}